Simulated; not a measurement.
{"formula": "Sc2Mg2AgAu2Zn", "space_group": "P-4m2", "property": "electric field gradients and quadrupole couplings", "method": {"name": "r²SCAN", "program": "dft", "known_error": "These runs use's own PAW data, which differ from the ground state's."}, "notes": ["The gradients are for atoms at rest. Vzz is the tensor's principal value of largest size. A coupling is the size of eQVzz/h, for the isotope's tabulated quadrupole moment Q (Stone, IAEA, INDC(NDS)-0833, 2021). A site's number counts its element's sites in the structure's order.", "Spin–orbit coupling is left out, which can move the gradients at and beside Au. In our tests it moved some heavy elements' by next to nothing, and Bi's in Bi₂Se₃ by over half."], "caution": "Some of these results are doubtful; see the notes after them.", "values": {"sites": {"Sc": {"Vzz_1e21_V_per_m2": 0.38, "asymmetry": 0.85, "isotope": "45Sc", "quadrupole_coupling_size_MHz": 2.05, "highest_NQR_line_MHz": 0.404}, "Mg": {"Vzz_1e21_V_per_m2": 0.15, "asymmetry": 0.76, "isotope": "25Mg", "quadrupole_coupling_size_MHz": 0.741, "highest_NQR_line_MHz": 0.204}, "Ag": {"Vzz_1e21_V_per_m2": null}, "Au1": {"Vzz_1e21_V_per_m2": -3.16, "asymmetry": 0.0, "Vzz_axis": "along c", "isotope": "197Au", "quadrupole_coupling_size_MHz": 41.8, "highest_NQR_line_MHz": 20.9}, "Au2": {"Vzz_1e21_V_per_m2": 2.72, "asymmetry": 0.0, "Vzz_axis": "along c", "isotope": "197Au", "quadrupole_coupling_size_MHz": 36.0, "highest_NQR_line_MHz": 18.0}, "Zn": {"Vzz_1e21_V_per_m2": null}}}, "structure": {"cell": {"a": 4.691, "c": 6.621}, "sites": [["Sc", "2g", 0, 0.5, 0.2543], ["Mg", "2g", 0, 0.5, 0.7493], ["Ag", "1a", 0, 0, 0], ["Au", "1b", 0.5, 0.5, 0], ["Au", "1d", 0, 0, 0.5], ["Zn", "1c", 0.5, 0.5, 0.5]], "relaxed_in": "r²SCAN", "starting_structure": "a calculated one from the Open Quantum Materials Database"}, "ground_state": {"method": "r²SCAN", "program": "dft", "energy_above_hull_meV_per_atom": 3, "magnetic_order": "none"}, "notes_on_the_results": {"notes": ["In 10²¹ V/m², Vzz comes out as +0.07 (asymmetry 0.00) at Ag and −0.09 (asymmetry 0.00) at Zn. That isn't given as a value, since it changes much with the k-points.", "At Au1, a coarser mesh of k-points changes the gradient by 8%.", "By Löwdin's projections in the DFT code, Au1's d orbitals hold 9.69 electrons, and dxy + dx²−y² − (dxz + dyz)/2 − dz² is 0.00, with z along the axis of Vzz; Au2's d orbitals hold 9.67 electrons, and dxy + dx²−y² − (dxz + dyz)/2 − dz² is 0.00, with z along the axis of Vzz. These counts move charge from anions to cations, so they compare only between sites with like neighbours, and to about 0.03 electron. A positive imbalance makes Vzz more positive, but uneven p orbitals, which aren't counted, often outweigh it.", "The gradient at Au1 and Au2 is less sure than the known error says. Those of linear gold(I) were 11 to 38% too small, and those of square-planar gold(III) up to 1.9 mm/s off, most of all where the measured one is near zero.", "At Sc and Mg, a coarser mesh of k-points may change the gradient by up to a quarter, or by 0.04 × 10²¹ V/m² where it is small.", "Where the asymmetry is near 1, Vzz's sign and axis say little."]}, "run_times": {"this_property": ["r²SCAN single point with electric field gradients (8 atoms, 2,704 k-points): 2.7 min on 4 vCPUs (Intel Xeon).", "r²SCAN single point with electric field gradients on a coarser k-mesh as a check (8 atoms, 1,280 k-points): 35 s on 4 vCPUs (Intel Xeon).", "r²SCAN single point (8 atoms, 640 k-points): 37 s on 4 vCPUs (AMD EPYC).", "Together these used 16 vCPU-minutes."]}}